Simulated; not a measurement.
{"formula": "AgCrTiS4", "space_group": "P1", "property": "relaxed structure and formation energy", "method": {"name": "r²SCAN", "program": "dft", "known_error": "On compounds other than oxides and halides in our tests, it missed measured formation enthalpies by 0.06 eV per atom and volumes by 1.6% on average. Its competing phases and elements may have used any of our builds. Put on one zero, their energies agreed within 0.13 meV per atom in nine of ten, but about one magnetic run in fifty ended in another state."}, "notes": ["DFT took every step of the relaxation. No distortion of lower symmetry was looked for, except any that an order of spins or orbitals brings, so the crystal may be unstable against one.", "The hull is built from a list of measured and predicted phases of these elements, in the same method. Most of those were relaxed by a learned potential and then loosely by DFT, which in a few left the potential's cell as it was.", "In our tests the cohesive energies of 22 transition metals missed by 0.4 eV per atom on average, and a compound carries its elements' errors in proportion.", "A label such as Ag1 counts that element's sites, in the structure's order.", "The formation energy is relative to fcc Ag, antiferromagnetic bcc Cr, ω-Ti (lower in r²SCAN than its usual form) and orthorhombic S₈.", "Its gap is called direct or indirect in the zone of the magnetic cell, which is twice as large as the crystal's primitive cell and folds its bands.", "r²SCAN can choose the wrong magnetic order, or give one to a crystal that really has none."], "caution": "Some of these results are doubtful; see the notes after them.", "structure": {"cell": {"a": 5.967, "b": 6.929, "c": 13.706, "alpha": 75.42, "beta": 90.79, "gamma": 90.01}, "sites": [["Ag", "1a", 0, 0, 0], ["Ag", "1a", 0.0018, 0.7231, 0.5289], ["Ag", "1a", 0.6274, 0.4698, 0.0295], ["Ag", "1a", 0.6675, 1.2398, 0.5017], ["Cr", "1a", -0.0016, 0.1073, 0.7528], ["Cr", "1a", 0.1363, 0.108, 0.2559], ["Cr", "1a", 0.1373, 0.5998, 0.2562], ["Cr", "1a", 0.4927, 0.8622, 0.7553], ["Ti", "1a", 0.0156, 0.6222, 0.7557], ["Ti", "1a", 0.6384, 0.369, 0.2525], ["Ti", "1a", 0.6024, 0.8637, 0.2607], ["Ti", "1a", 0.4934, 0.333, 0.757], ["S", "1a", 0.2897, 0.9068, 0.1508], ["S", "1a", 0.2935, 0.4061, 0.1518], ["S", "1a", 0.163, 0.3058, 0.8585], ["S", "1a", 0.1684, 0.8069, 0.8613], ["S", "1a", 0.3379, 0.66, 0.6521], ["S", "1a", 0.4661, 0.0536, 0.364], ["S", "1a", 0.4678, 0.5502, 0.3626], ["S", "1a", 0.3245, 0.1582, 0.6481], ["S", "1a", 0.669, 0.0511, 0.8615], ["S", "1a", 0.8003, 0.1478, 0.1525], ["S", "1a", 0.8022, 0.6638, 0.1521], ["S", "1a", 0.6653, 0.5614, 0.8511], ["S", "1a", 0.8195, 0.916, 0.6503], ["S", "1a", 0.9746, 0.3029, 0.3589], ["S", "1a", 0.9683, 0.8072, 0.3499], ["S", "1a", 0.8255, 0.4019, 0.6508]], "relaxed_in": "r²SCAN", "before_relaxation": {"source": "a calculated one from the Materials Project", "space_group": "P1", "cell": {"a": 5.955, "b": 6.91, "c": 13.367, "alpha": 89.69, "beta": 89.81, "gamma": 89.94}, "sites": [["Ag", "1a", 0, 0, 0], ["Ag", "1a", 0.0582, 0.5023, 0.5018], ["Ag", "1a", 0.3807, 0.5005, 0.0044], ["Ag", "1a", 0.676, 0.9987, 0.5016], ["Cr", "1a", 0.0301, 0.4969, 0.7535], ["Cr", "1a", 0.0309, 0.0024, 0.2532], ["Cr", "1a", 0.0313, 0.5024, 0.2516], ["Cr", "1a", 0.53, 0.754, 0.7515], ["Ti", "1a", 0.0373, 0.9843, 0.7531], ["Ti", "1a", 0.5317, 0.2489, 0.2524], ["Ti", "1a", 0.532, 0.749, 0.2518], ["Ti", "1a", 0.5383, 0.2727, 0.7533], ["S", "1a", 0.193, 0.7511, 0.148], ["S", "1a", 0.1938, 0.2558, 0.1482], ["S", "1a", 0.1948, 0.2536, 0.8577], ["S", "1a", 0.2044, 0.7396, 0.8582], ["S", "1a", 0.3599, 0.5077, 0.6491], ["S", "1a", 0.3619, 0.0015, 0.3558], ["S", "1a", 0.3632, 0.5019, 0.3562], ["S", "1a", 0.3704, 0.0024, 0.6493], ["S", "1a", 0.6941, 0.0004, 0.854], ["S", "1a", 0.7004, 0.0033, 0.1476], ["S", "1a", 0.7009, 0.5031, 0.1482], ["S", "1a", 0.7008, 0.5101, 0.8571], ["S", "1a", 0.8595, 0.7493, 0.6476], ["S", "1a", 0.8683, 0.2483, 0.3572], ["S", "1a", 0.868, 0.7547, 0.3572], ["S", "1a", 0.8693, 0.2518, 0.6476]]}}, "values": {"formation_energy_eV_per_atom": -1.049, "energy_above_hull_meV_per_atom": 18, "cohesive_energy_eV_per_atom": 4.31, "band_gap_eV": 0.76, "gap_is_direct": true, "least_direct_gap_eV": 0.76, "density_g_per_cm3": 4.07, "volume_Å3_per_atom": 19.58, "magnetic_order": "antiferromagnetic", "kind_of_order_is_decided_in_this_method": true, "net_moment_μB_per_formula_unit": 0.0, "dimensions_of_bonding": 3, "is_polar": true, "nearest_neighbours_Å": {"Ti–S": 2.32, "Ag–S": 2.38, "Cr–S": 2.39}, "neighbours": {"Ag1 and Ag4": "6 S at 2.63 to 2.96 Å [AgS₆ octahedron, uneven bonds, angles 71 to 109°]", "Ag2 and Ag3": "4 S at 2.38 to 2.65 Å and 1 Ti at 2.96 to 3.01 Å [AgS₄, with angles of 85 to 135°]", "Cr1, Cr2, Cr3 and Cr4": "6 S at 2.39 to 2.45 Å [CrS₆ octahedron, angles 85 to 93°]", "Ti1 and Ti2": "6 S at 2.34 to 2.60 Å and 1 Ag at 2.96 to 3.01 Å [TiS₆ octahedron, uneven bonds, angles 83 to 95°]", "Ti3 and Ti4": "6 S at 2.32 to 2.58 Å [TiS₆ octahedron, uneven bonds, angles 80 to 96°]", "S1, S2, S4, S8, S9 and S14": "1 Ti at 2.34 to 2.44 Å, 2 Cr at 2.39 to 2.45 Å and 1 Ag at 2.59 to 2.84 Å", "S3, S5, S6 and S7": "2 Ti at 2.32 to 2.56 Å, 1 Cr at 2.40 to 2.43 Å and 1 Ag at 2.57 to 2.80 Å", "S10 and S16": "1 Cr at 2.39 to 2.41 Å, 2 Ti at 2.45 to 2.60 Å and 2 Ag at 2.64 to 2.83 Å", "S11": "2 Ti at 2.38 and 2.58 Å, 1 Cr at 2.41 Å and 2 Ag at 2.61 and 2.96 Å", "S12": "1 Ag at 2.38 Å, 1 Cr at 2.39 Å and 2 Ti at 2.46 and 2.49 Å", "S13": "2 Cr at 2.40 and 2.41 Å, 1 Ti at 2.46 Å and 2 Ag at 2.63 and 2.77 Å", "S15": "1 Ag at 2.38 Å, 2 Cr at 2.39 Å and 1 Ti at 2.47 Å"}, "shortest_distances_of_other_pairs_Å": {"Cr–Ti": 3.25, "Ag–Cr": 3.28, "Cr–Cr": 3.4, "Ti–Ti": 3.46, "Ag–Ag": 3.99}, "lowest_mixture_of_other_formulas": [{"formula": "AgCrS2", "space_group": "R-3m", "share_of_atoms": 0.571, "formation_energy_eV_per_atom": -0.744, "structure_is_by_analogy": true}, {"formula": "TiS2", "space_group": "P-3m1", "share_of_atoms": 0.429, "formation_energy_eV_per_atom": -1.498, "structure_is_from": "the Materials Project"}], "energy_above_that_mixture_meV_per_atom": 18}, "notes_on_the_results": {"notes": ["The crystal's relaxation moved far from the starting structure.", "Through its 4 to 6 S, each Ag shares faces with 0 to 1 Cr and 0 to 1 Ti, edges with 0 to 2 Cr and 0 to 1 Ti, and corners with 2 Ag (Ag–S–Ag 96 to 98°), 2 to 6 Cr and 3 to 7 Ti. Through its 6 S, Cr1 shares a face with 1 Ag, edges with 1 Ag, 2 Cr and 4 Ti, and corners with 3 Ag. Through their 6 S, Cr2 to Cr4 each share edges with 1 Ag, 2 Cr and 4 Ti, and corners with 5 Ag. Through its 6 S, each Ti shares faces with 0 to 2 Ag, edges with 0 to 1 Ag, 4 Cr and 2 Ti, and corners with 2 to 6 Ag.", "Started from a learned potential's guess instead, DFT ends with 24 of the 28 atoms over 0.15 Å from the places that are given, by up to 2.06 Å for Ag, in a cell that is strained by up to 10%. That is 49 meV higher for all 28 atoms together, though on another k-mesh.", "Another structure of this formula, one from the Materials Project in space group I2_12_12_1, lies 14 meV per atom below the crystal. That structure has a formation energy of −1.063 eV per atom and 19.2 Å³ per atom, and is listed with 14 atoms in its primitive cell. On its own mesh of k-points, that structure's gap is 0.1 eV in r²SCAN (a full calculation may find another magnetic order, and a gap that differs by about 1 eV).", "The AgCrS₂ in the mixture lies 14 meV per atom below a measured form, which is in space group R3m (COD 1534298).", "Without a U, the gap in r²SCAN of a compound with moments on an open d shell can be several times too narrow."]}, "run_times": {"relaxation_and_ground_state": ["The learned potential PET-OMat, first guess at the structure, which DFT may not use (28 atoms): 19 s on 4 vCPUs (AMD EPYC).", "r²SCAN single point, 105 runs: from 16 s (28 atoms, 24 k-points, light settings) to 4.4 min (56 atoms, 48 k-points, spin-polarised) on 16 vCPUs (Intel Xeon), summing to 1.9 h.", "r²SCAN relaxation, 9 runs (spin-polarised): from 42 s (28 atoms, 24 k-points, 3 steps) to 5.0 min (56 atoms, 20 k-points, 7 steps) on 16 vCPUs (Intel Xeon), summing to 28 min.", "r²SCAN single point with band energies, 2 runs (56 atoms, 48 k-points, spin-polarised): 5.3 min (bands at 31 k-points) and 7.2 min (bands at 77 k-points) on 16 vCPUs (Intel Xeon).", "Together these used 41 vCPU-hours."]}}